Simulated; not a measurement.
{"fragment": "RuO3", "formula": "RuO3", "covered_by": "O*, 10 in the cell, or 9.8 a nm²", "face": "Ru(0001)", "about": "Part of a network of reactions for the thermal atomic layer deposition of Ru on itself. The slab was cut from the crystal at rev-vdW-DF2's lattice (a = 2.711, c = 4.276 Å), and is 6.4 Å thick, with its lowest 50% of atoms held. In rev-vdW-DF2's tests of this slab with Cl, CO and an adatom, a finer k-mesh than the energies' moved an energy of adsorption by up to 0.01 eV (0.5%), a wider cell (where the site was the same) by 0.01 eV (0.6%), and more held layers by 0.07 eV (3.3%), where the percentages are of those energies' mean size.", "method": "Plane-wave PAW DFT in our DFT code. rev-vdW-DF2 made the structures and vibrations, from starts that learned potentials proposed, and r²SCAN+rVV10, optB88-vdW and RPBE are single points on those structures. optB88-vdW is close kin to rev-vdW-DF2, so their agreement shows little. RPBE has no dispersion, so it binds large fragments too weakly, to the slab and to each other. A star marks what is adsorbed. Energies are electronic, with no zero-point energy unless they say so. PET-MAD ran with D3 dispersion. The slab is Ru64, with its lowest 32 atoms held, in a cell of 1.02 nm² by 22.5 Å, with a dipole correction. Its k-mesh is 2×2 shifted for structures and 3×3 shifted for energies, which are extrapolated from a Gaussian smearing of 0.2 eV. Each energy had a search for lower electronic states. rev-vdW-DF2's also tested for a magnet, and the other methods have spin only where it found one. In a bond or a structure the slab's atoms are marked (s) and the layer's (l), and z is from the slab's highest atom under the layer alone. Atoms count as bonded within 1.22 times the sum of their covalent radii plus 0.1 Å, and hollows of different stacking aren't told apart. Wavenumbers are with the slab held still, so by the reduced mass the stretch of a bond to one of its atoms is too low, by up to about half where that atom is much the lighter. The layer is held still too, so the stretch of a heavy atom's bond to one of its light atoms can be several times too low. The layer's copies are spectators, and whatever the equation names is added to them. Every structure has that same count, which stay whole on the slab but are arranged anew, and its energy is taken against the layer alone, as its own search arranged it, which needn't be the lowest way. What is added can squeeze the spectators into the rest of a small cell, which can cost more than on a wide face at this coverage. Only a metal atom that is added, bare or in a complex, may bond to spectators, and not if one of its ligands is their like. Any other bond to one counts as another species, and so as another step. Whether such a layer would form, or last at a process's temperature, isn't tested here.", "the_layer_alone_in_rev-vdW-DF2": {"copies_by_their_bonds": {"O to 3 Ru": 10}}, "known_errors": ["Against 9 binding energies of H, O and small molecules on Ru, Rh and Ir, derived from measurements, the mean absolute error was 0.33 eV (29% of the mean size) in rev-vdW-DF2, 0.49 (43%) in r²SCAN+rVV10, 0.33 (29%) in optB88-vdW and 0.29 (25%) in RPBE. In rev-vdW-DF2, all of them were too strong. RPBE's error is mostly that of NH₃ and two alkanes, which it binds too weakly or not at all. In rev-vdW-DF2, 7 differences between them of over 0.2 eV (0.61 on average) were 25% off, and 100% had the right sign. So rev-vdW-DF2 missed our pass mark (0.2 eV and 25%, with differences under 50% off and 85% right in sign). Trends between faces are barely tested. No measured case had a halogen, a precursor or a large ligand, or was on Mo or a compound.", "In all 26 whole reactions that were checked against tabulated enthalpies (of metal halides, carbonyls and RuO₄), all four methods put the way from the gaseous precursor to the film too far uphill, by a mean 1.6 to 1.9 eV a molecule (47% to 57% of the mean size). Their spread doesn't show this error, and how it's shared among the steps is unknown.", "That check is of clean faces. Among spectators only two values were checked, water's binding among O on Ru and CO's barrier to burning among O on Rh (with 0.44 of a layer, against the measured 0.5), and the mean absolute error was 0.18 eV (20% of the mean size) in rev-vdW-DF2, 0.33 (37%) in r²SCAN+rVV10, 0.18 (21%) in optB88-vdW and 0.27 (30%) in RPBE. These are too few for a pass.", "A lower arrangement may exist. A fragment that is no step's reactant has seldom had such a start.", "Of 161 random states and tops on covered faces, a search twice as long from another seed found one lower by over 0.1 eV for 29 (18%), by 1.12 eV at most, and only a higher one for 25. It found one for 1 of the 2 that had none.", "In 14 random cases with no spin in the narrower cells, VASP's r²SCAN+rVV10 gave the saddles' heights over their two ends within 0.008 eV of this program's on average (1.0% of their mean size), and 0.04 eV at worst."], "search": "The learned potential PET-MAD relaxed 72 starts, and then 32 changes to the lowest. Some were set aside, as it bonded to a spectator (15 starts). Another learned potential relaxed the lowest again. DFT relaxed 3 of the proposed structures.", "reaction": "RuO3(g) → RuO3*", "its_energy_eV": {"covered": {"rev-vdW-DF2": -3.29, "r²SCAN+rVV10": -3.96, "optB88-vdW": -3.24, "RPBE": -1.64, "range": "2.32 eV, 77% of their mean size (0.72 eV without RPBE)", "signs": "agree"}, "clean": {"rev-vdW-DF2": -4.93, "r²SCAN+rVV10": -5.59, "optB88-vdW": -4.88, "RPBE": -3.56}}, "rise_from_the_clean_face_eV": {"rev-vdW-DF2": 1.64, "r²SCAN+rVV10": 1.64, "optB88-vdW": 1.63, "RPBE": 1.92, "range": "0.29 eV, 17% of their mean size (0.01 eV without RPBE)", "signs": "agree"}, "in_rev-vdW-DF2": {"bonded": "Ru to 3 Ru; O to 1 Ru (×3)", "bonded_on_the_clean_face": "Ru to 3 Ru; O to 1 Ru (×3)", "bonds_to_the_slab_Å": {"Ru1–Ru(s)": [2.6, 2.61, 2.61], "O2–Ru(s)": [2.01], "O3–Ru(s)": [2.01], "O4–Ru(s)": [2.01]}, "own_bonds_Å": {"Ru1–O2": 1.81, "Ru1–O3": 1.81, "Ru1–O4": 1.81}, "bader_charge_e": -0.92, "bader_charges_e": {"Ru1": 1.32, "O2": -0.75, "O3": -0.75, "O4": -0.75}, "work_function_eV": {"the_layer_alone": 6.38, "with_it": 6.26}, "wavenumbers_cm-1": "108 109 161 189 235 235 382 384 393 716 717 726", "to_the_nearest_spectators_Å": ["O2–O(l) 2.98", "O2–O(l) 2.98", "O3–O(l) 2.98"], "structure_Å": "Ru1 0.00 0.00 1.98; O2 -1.56 0.90 1.96; O3 0.00 -1.81 1.95; O4 1.57 0.90 1.95; Ru(s) 1.43 0.82 -0.05; Ru(s) -1.42 0.82 -0.05; Ru(s) 0.00 -1.65 -0.05; O(l) -3.94 -0.72 1.20; O(l) -1.35 3.78 1.20; O(l) -2.59 -3.06 1.20"}, "run_times": ["a search for a fragment's layers with the learned potential PET-MAD (82 atoms): 707 s on 16 vCPUs (AMD EPYC).", "anneals by molecular dynamics, and relaxations with a learned potential, and not DFT (74 atoms): 107 s on one shared H100.", "relaxations with a learned potential, and not DFT, 2 runs (74 to 78 atoms): 1 s each on one shared H100.", "rev-vdW-DF2 relaxation of a slab in our DFT code, 7 runs (74 to 78 atoms): 36 to 121 s each on 16 vCPUs (AMD EPYC).", "rev-vdW-DF2 single point on a slab in our DFT code, with a search for lower electronic states, 4 runs (74 to 78 atoms): 18 to 461 s each on 16 vCPUs (AMD EPYC, Intel Xeon).", "a search for a fragment's poses with the learned potential PET-MAD (68 atoms): 134 s on 16 vCPUs (AMD EPYC).", "a search for a fragment's poses among spectators with the learned potential PET-MAD (78 atoms): 199 s on 16 vCPUs (AMD EPYC).", "r²SCAN+rVV10 single point on a slab in our DFT code, with a search for lower electronic states, 2 runs (74 to 78 atoms): 125 to 153 s each on 16 vCPUs (AMD EPYC).", "optB88-vdW single point on a slab in our DFT code, with a search for lower electronic states, 2 runs (74 to 78 atoms): 40 to 103 s each on 16 vCPUs (AMD EPYC, Intel Xeon).", "RPBE single point on a slab in our DFT code, with a search for lower electronic states, 2 runs (74 to 78 atoms): 33 to 86 s each on 16 vCPUs (AMD EPYC, Intel Xeon).", "rev-vdW-DF2 force constants of an adsorbate by finite differences in our DFT code (78 atoms): 438 s on 16 vCPUs (Intel Xeon)."]}